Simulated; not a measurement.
{"property": "hyperfine couplings of a paramagnetic defect, as ESR and ENDOR would see them", "host": "cubic BN", "formula": "BN", "defect": "Be on a site of B next to C on a site of B", "symbol": "Be_B–C_B", "charge": -1, "spin_S": "1/2", "method": "Every coupling is calculated by DFT, and not measured, in the plane-wave PAW program VASP 6.6.1 (a patched build), with the tensors as in Szász, Hornos, Marsman and Gali (Phys. Rev. B 88, 075202). Each is under its method's name: the screened hybrid HSE06; DD-PBE0, an unscreened hybrid with a share of 1/ε∞ = 0.224 of exact exchange (with ε∞ from r²SCAN in our DFT code); the meta-GGA r²SCAN; or the GGA PBEsol. With less exact exchange a trapped carrier tends to spread further. The cell has 216 sites, on r²SCAN's lattice from our DFT code, with the Γ point alone, a cutoff of 400 eV and the PAW files B, Be_sv, C and N. The starting structure and the spin came from an earlier search over sites, shapes and spins, in r²SCAN and HSE06 in our DFT code. HSE06 relaxed it at that spin, aiming at forces under 0.05 eV/Å. Each method was then made self-consistent at that one structure and spin, from HSE06's orbitals. The contact term includes VASP's perturbative term for the core's polarisation at B, C and N, which VASP finds with a GGA's potential in every method. The calculation is scalar-relativistic, with no spin–orbit coupling, and so has no g shift and no orbital term. It has no vibrations either. Nuclear spins, moments and abundances are from EasySpin's table, after Stone (IAEA INDC(NDS)-0658 and 0650).", "lab_check": "For nuclei other than transition-metal guests' own, the method passed its check against 73 measured couplings of 45 centres: HSE06's median error in a coupling's size was 7%, with 65 within 30%. DD-PBE0's was 7%, r²SCAN's 10% and PBEsol's 19%. HSE06's median error in 16 measured quadrupole couplings' sizes was 8%, and 58 of 71 centres had the point group of their source's model. Signs weren't checked, and many of the measured values were read from abstracts or from others' tables. Another 8 measured centres have no finished calculation.", "known_error": "In tests in HSE06 on a few centres, the largest coupling of the atom with the most spin changed by up to 7% in a cell twice as large (5 centres, in SiC, AlN, Si₃N₄ and HfO₂), by up to 3% with a higher cutoff and finer grids (9 centres), and by under 1% when relaxed further (10). In the first two of those tests, weaker couplings changed by up to 11% and 6%. All of those were at the Γ point. For five more centres in smaller cells of InGaZnO₄, In₂O₃ and ZnO, three of them at a mean-value point, the higher cutoff and finer grids changed none by over 4%. In narrower gaps the spin reaches further, and the errors are larger: for Se⁺ in Si, in PBEsol, 512 sites on a mesh changed the nearest Si's coupling by about 20%, and a weaker one by over a factor of two. Each PAW file was tested on a few small radicals or free ions, against all-electron X2C in PySCF in the same functional, with the coupling's operator by our own code. Each isotope below has VASP's error in a for the worst test with s-like spin, and for the worst with pure p or d spin, whose a comes from polarisation alone, where there was such a test. Those errors are percentages of the all-electron HSE06 value, and a positive one lies on the side away from zero. With p or d spin, much of r²SCAN's and PBEsol's difference from HSE06 in a is this error in the core's treatment, so b and the atoms' spins compare the functionals more fairly. The field gradients weren't tested in that way. Quadrupole couplings of B, Zn, Ga, Ge and In may be somewhat off. Searching 61 defects again, with three times the random moves, found a lower state at 7 of their 183 stable charges (4%).", "definitions": "Couplings are for H = S·A·I, with the state's whole spin S, and include the sign of the isotope's magnetic moment. The isotropic part a is the contact term. The axial part b is half of the dipolar principal value of largest size, so an axial tensor has a + 2b along its axis and a − b across it. At g = 2, 28.0 MHz splits a line by 1 mT. Vzz is the electric field gradient's principal value of largest size, and η is |Vxx − Vyy|/|Vzz|. In the methods other than HSE06, b and Vzz are from the principal values whose axes lie nearest to HSE06's. An atom's spin is the net spin, in electrons, of all the space that is nearer to it than to any other atom, so a vacancy's is shared among its neighbours. The parts by angular momentum are those within its PAW sphere, which misses much of a diffuse orbital and can take in some of a neighbour's. Places are in Å from the defect's middle. They and the axes are in the Cartesian frame of the primitive cell below. A small v is a vacancy.", "notes": ["In the search this charge was never the lowest, at any Fermi level in the gap, so it would be seen only out of equilibrium, as after light or irradiation.", "The quadrupole coupling of Be may be somewhat too large, through its PAW file.", "In r²SCAN the a of Be is a little rough. "], "structure_in_HSE06": {"in_words": "One Be lies on a 4-fold site of B, with 4 N at 1.65 to 1.68 Å. One C lies 0.32 Å from a 4-fold site of B, with 3 N at 1.42 to 1.47 Å. Those two atoms are 2.58 Å apart.", "atoms_as_element_x_y_z_spin": ["Be -0.81 -0.99 -0.10 0.01", "C 0.81 0.99 0.10 0.56", "N 0.11 0.02 0.87 0.01", "N 1.84 1.74 0.82 0.01", "N 0.07 1.72 -0.93 0.00", "N -1.78 -0.04 -1.04 0.00", "N 0.14 -1.95 -1.05 0.00", "N -1.77 -1.94 0.86 0.00", "N 1.98 -0.20 -1.10 0.18"]}, "spin_on_all_atoms_by_element": {"HSE06": {"B": 0.17, "Be": 0.01, "C": 0.56, "N": 0.26}, "DD-PBE0": {"B": 0.18, "Be": 0.01, "C": 0.55, "N": 0.26}, "r²SCAN": {"B": 0.19, "Be": 0.01, "C": 0.56, "N": 0.24}, "PBEsol": {"B": 0.26, "Be": 0.01, "C": 0.44, "N": 0.29}}, "isotopes": {"¹³C": {"I": "1/2", "γ/2π_MHz/T": 10.708, "natural_abundance_percent": 1.07, "tests_on_radicals": {"with s-like spin": {"all_electron_a_in_HSE06_MHz": 288, "VASP's_error_percent": {"HSE06": 1, "r²SCAN": 9, "PBEsol": 5}}, "with pure p spin": {"all_electron_a_in_HSE06_MHz": 83.2, "VASP's_error_percent": {"HSE06": 5, "r²SCAN": 40, "PBEsol": 19}}, "VASP's_error_in_b_in_HSE06_percent": 3}}, "⁹Be": {"I": "3/2", "γ/2π_MHz/T": -5.983, "Q_barn": 0.0529, "natural_abundance_percent": 100.0, "tests_on_radicals": {"with s-like spin": {"all_electron_a_in_HSE06_MHz": -180, "VASP's_error_percent": {"HSE06": 0, "r²SCAN": -8, "PBEsol": 1}}, "VASP's_error_in_b_in_HSE06_percent": -4}}, "¹⁴N": {"I": "1", "γ/2π_MHz/T": 3.078, "Q_barn": 0.02044, "natural_abundance_percent": 99.632, "tests_on_radicals": {"with s-like spin": {"all_electron_a_in_HSE06_MHz": 127, "VASP's_error_percent": {"HSE06": 2, "r²SCAN": 13, "PBEsol": 5}}, "with pure p spin": {"all_electron_a_in_HSE06_MHz": 26.2, "VASP's_error_percent": {"HSE06": 6, "r²SCAN": 67, "PBEsol": 22}}, "VASP's_error_in_b_in_HSE06_percent": 3}}, "¹¹B": {"I": "3/2", "γ/2π_MHz/T": 13.663, "Q_barn": 0.04059, "natural_abundance_percent": 80.1, "tests_on_radicals": {"with s-like spin": {"all_electron_a_in_HSE06_MHz": 375, "VASP's_error_percent": {"HSE06": 1, "r²SCAN": 2, "PBEsol": 4}}, "with pure p spin": {"all_electron_a_in_HSE06_MHz": -22.0, "VASP's_error_percent": {"HSE06": 99, "r²SCAN": -81, "PBEsol": 5}}, "VASP's_error_in_b_in_HSE06_percent": 2}}}, "about_the_shells": "No symmetry was imposed on the runs. The approximate point group has those of the crystal's operations that keep the nearby atoms within 0.07 Å (0.2 Å in a flexible network, if its bonds match), and the main spins and their couplings within 15%, in HSE06 or on a mesh if one was run. Spins and tensors are averaged over it, since the supercell and its k-point often have less symmetry than the defect. Where they split like nuclei by more than that, the group found is too low. A shell is the nuclei of one element that lie about as far from the defect's middle and whose principal values match within about 5% of the largest, by symmetry or by chance. Its values are their mean, and its place, neighbours and axis are those of one of them. Only the defect's own atoms, those with the most spin and the most strongly coupled are given, and none that lies nearly as close to the defect's image in the next cell. The values are for one frozen structure, whose spin can be gathered on fewer atoms than ESR finds. A real centre that hops or tunnels between like distortions shows their average, and one on another of the host's sites may differ.", "approximate_point_group": "C1", "shells": [{"nucleus": "¹³C", "count": 1, "role": "the defect's own and the one with the most spin in HSE06", "place_Å": "0.81 0.99 0.10", "neighbours": "3 N at 1.42 to 1.47 Å", "spin_on_each_atom": {"HSE06": 0.557, "DD-PBE0": 0.552, "r²SCAN": 0.556, "PBEsol": 0.439}, "spin_in_its_sphere_in_HSE06": {"s": 0.042, "p": 0.375}, "isotropic_a_MHz": {"HSE06": 220, "DD-PBE0": 214, "r²SCAN": 251, "PBEsol": 136}, "core's_part_of_a_in_HSE06_MHz": -87.0, "axial_b_MHz": {"HSE06": 71.6, "DD-PBE0": 71.0, "r²SCAN": 73.9, "PBEsol": 56.6}, "principal_values_in_HSE06_MHz": [364, 149, 149], "axis_of_b_in_HSE06": "-0.58 0.59 0.56"}, {"nucleus": "⁹Be", "count": 1, "role": "the defect's own", "place_Å": "-0.81 -0.99 -0.10", "from_the_nearest_atom_with_the_most_spin_Å": 2.58, "neighbours": "4 N at 1.65 to 1.68 Å", "spin_on_each_atom": {"HSE06": 0.006, "DD-PBE0": 0.007, "r²SCAN": 0.007, "PBEsol": 0.008}, "spin_in_its_sphere_in_HSE06": {"s": 0.001, "p": 0.003}, "isotropic_a_MHz": {"HSE06": -0.83, "DD-PBE0": -0.82, "r²SCAN": -0.79, "PBEsol": -0.63}, "axial_b_MHz": {"HSE06": -0.4, "DD-PBE0": -0.4, "r²SCAN": -0.39, "PBEsol": -0.33}, "principal_values_in_HSE06_MHz": [-1.63, -0.51, -0.36], "axis_of_b_in_HSE06": "0.77 0.60 0.20", "quadrupole_coupling_eQVzz/h_MHz": {"HSE06": 0.24, "DD-PBE0": 0.24, "r²SCAN": 0.23, "PBEsol": 0.25}}, {"nucleus": "¹⁴N", "count": 1, "place_Å": "1.98 -0.20 -1.10", "from_the_nearest_atom_with_the_most_spin_Å": 2.06, "neighbours": "3 B at 1.49 to 1.50 Å", "spin_on_each_atom": {"HSE06": 0.181, "DD-PBE0": 0.18, "r²SCAN": 0.169, "PBEsol": 0.161}, "spin_in_its_sphere_in_HSE06": {"s": 0.025, "p": 0.125}, "isotropic_a_MHz": {"HSE06": 74.4, "DD-PBE0": 73.8, "r²SCAN": 75.2, "PBEsol": 65.7}, "core's_part_of_a_in_HSE06_MHz": -8.94, "axial_b_MHz": {"HSE06": 10.1, "DD-PBE0": 10.0, "r²SCAN": 9.59, "PBEsol": 8.57}, "principal_values_in_HSE06_MHz": [94.5, 64.3, 64.3], "axis_of_b_in_HSE06": "-0.57 0.58 0.58", "quadrupole_coupling_eQVzz/h_MHz": {"HSE06": -1.59, "DD-PBE0": -1.58, "r²SCAN": -1.56, "PBEsol": -0.88}, "η_in_HSE06": 0.05}, {"nucleus": "¹¹B", "count": 1, "place_Å": "-0.84 0.83 1.74", "from_the_nearest_atom_with_the_most_spin_Å": 2.33, "neighbours": "4 N at 1.53 to 1.57 Å", "spin_on_each_atom": {"HSE06": 0.022, "DD-PBE0": 0.022, "r²SCAN": 0.022, "PBEsol": 0.022}, "spin_in_its_sphere_in_HSE06": {"s": 0.005, "p": 0.009}, "isotropic_a_MHz": {"HSE06": 24.9, "DD-PBE0": 24.7, "r²SCAN": 26.6, "PBEsol": 20.8}, "core's_part_of_a_in_HSE06_MHz": -1.06, "axial_b_MHz": {"HSE06": 1.67, "DD-PBE0": 1.66, "r²SCAN": 1.69, "PBEsol": 1.29}, "principal_values_in_HSE06_MHz": [28.2, 24.0, 22.4], "axis_of_b_in_HSE06": "0.62 -0.60 -0.51", "quadrupole_coupling_eQVzz/h_MHz": {"HSE06": -0.33, "DD-PBE0": -0.33, "r²SCAN": -0.32, "PBEsol": -0.25}, "η_in_HSE06": 0.42}, {"nucleus": "¹¹B", "count": 1, "place_Å": "-0.85 2.63 -0.07", "from_the_nearest_atom_with_the_most_spin_Å": 2.35, "neighbours": "4 N at 1.56 to 1.57 Å", "spin_on_each_atom": {"HSE06": 0.019, "DD-PBE0": 0.019, "r²SCAN": 0.019, "PBEsol": 0.02}, "spin_in_its_sphere_in_HSE06": {"s": 0.003, "p": 0.006}, "isotropic_a_MHz": {"HSE06": 18.1, "DD-PBE0": 18.0, "r²SCAN": 19.5, "PBEsol": 15.1}, "core's_part_of_a_in_HSE06_MHz": -0.62, "axial_b_MHz": {"HSE06": 1.18, "DD-PBE0": 1.17, "r²SCAN": 1.16, "PBEsol": 0.84}, "principal_values_in_HSE06_MHz": [20.4, 17.8, 16.0], "axis_of_b_in_HSE06": "0.62 -0.58 -0.53", "quadrupole_coupling_eQVzz/h_MHz": {"HSE06": -0.18, "DD-PBE0": -0.18, "r²SCAN": -0.19, "PBEsol": -0.2}}, {"nucleus": "¹¹B", "count": 1, "place_Å": "0.96 2.64 1.74", "from_the_nearest_atom_with_the_most_spin_Å": 2.33, "neighbours": "4 N at 1.55 to 1.56 Å", "spin_on_each_atom": {"HSE06": 0.021, "DD-PBE0": 0.021, "r²SCAN": 0.02, "PBEsol": 0.021}, "spin_in_its_sphere_in_HSE06": {"s": 0.003, "p": 0.006}, "isotropic_a_MHz": {"HSE06": 16.3, "DD-PBE0": 16.2, "r²SCAN": 17.7, "PBEsol": 13.2}, "core's_part_of_a_in_HSE06_MHz": -0.7, "axial_b_MHz": {"HSE06": 1.18, "DD-PBE0": 1.16, "r²SCAN": 1.16, "PBEsol": 0.81}, "principal_values_in_HSE06_MHz": [18.7, 16.2, 14.1], "quadrupole_coupling_eQVzz/h_MHz": {"HSE06": 0.23, "DD-PBE0": 0.23, "r²SCAN": 0.24, "PBEsol": 0.27}, "η_in_HSE06": 0.51}, {"nucleus": "¹¹B", "count": 1, "place_Å": "0.99 -0.97 1.70", "from_the_nearest_atom_with_the_most_spin_Å": 2.53, "neighbours": "4 N at 1.56 to 1.58 Å", "spin_on_each_atom": {"HSE06": 0.013, "DD-PBE0": 0.013, "r²SCAN": 0.014, "PBEsol": 0.014}, "spin_in_its_sphere_in_HSE06": {"s": 0.002, "p": 0.007}, "isotropic_a_MHz": {"HSE06": 7.44, "DD-PBE0": 7.42, "r²SCAN": 9.16, "PBEsol": 6.39}, "core's_part_of_a_in_HSE06_MHz": -1.14, "axial_b_MHz": {"HSE06": 1.41, "DD-PBE0": 1.41, "r²SCAN": 1.48, "PBEsol": 1.31}, "principal_values_in_HSE06_MHz": [10.3, 6.51, 5.54], "axis_of_b_in_HSE06": "0.40 -0.44 0.80", "quadrupole_coupling_eQVzz/h_MHz": {"HSE06": -0.18, "DD-PBE0": -0.17, "r²SCAN": -0.17, "PBEsol": -0.14}}, {"nucleus": "¹¹B", "count": 1, "place_Å": "2.79 0.76 -1.90", "from_the_nearest_atom_with_the_most_spin_Å": 2.82, "neighbours": "4 N at 1.49 to 1.58 Å", "spin_on_each_atom": {"HSE06": 0.003, "DD-PBE0": 0.003, "r²SCAN": 0.003, "PBEsol": 0.005}, "spin_in_its_sphere_in_HSE06": {"s": -0.001, "p": -0.001}, "isotropic_a_MHz": {"HSE06": -6.16, "DD-PBE0": -6.02, "r²SCAN": -6.38, "PBEsol": -4.33}, "core's_part_of_a_in_HSE06_MHz": 0.09, "axial_b_MHz": {"HSE06": 1.16, "DD-PBE0": 1.15, "r²SCAN": 1.07, "PBEsol": 1.03}, "principal_values_in_HSE06_MHz": [-8.14, -6.49, -3.85], "axis_of_b_in_HSE06": "-0.66 -0.36 0.66", "quadrupole_coupling_eQVzz/h_MHz": {"HSE06": -0.98, "DD-PBE0": -0.98, "r²SCAN": -0.99, "PBEsol": -0.86}, "η_in_HSE06": 0.32}], "agreement_between_methods": {"about": "Each is against HSE06. The overlap is 1 − Σ|s − s′|/Σ(|s| + |s′|) over all atoms, and is 1 where their spins are the same. The counts and the mean are over the shells above that have a principal value of 5 MHz or more in HSE06, and the mean is of the changes' sizes, in the principal value whose axis lies nearest to that of HSE06's largest. DD-PBE0 has nearly HSE06's share of exact exchange in this host, so their agreement is little test.", "DD-PBE0": {"overlap_of_the_atoms'_spins": 0.99, "shells_with_the_same_sign_of_a": "7 of 7", "same_strongest_shell": true, "mean_change_in_the_largest_principal_value_percent": 1}, "r²SCAN": {"overlap_of_the_atoms'_spins": 0.98, "shells_with_the_same_sign_of_a": "7 of 7", "same_strongest_shell": true, "mean_change_in_the_largest_principal_value_percent": 7}, "PBEsol": {"overlap_of_the_atoms'_spins": 0.86, "shells_with_the_same_sign_of_a": "7 of 7", "same_strongest_shell": true, "mean_change_in_the_largest_principal_value_percent": 19}}, "host_crystal": {"space_group": "F-43m", "primitive_cell_Å": ["1.8049 -1.8049 0.0000", "-1.8049 0.0000 -1.8049", "1.8049 1.8049 0.0000"], "supercell_matrix": [[-3, 0, 3], [-3, 0, -3], [-3, -6, -3]], "nearest_image_Å": 10.8}, "run_times": ["a rough start in PBEsol or PBEsol+U, an HSE06 relaxation, and the couplings in HSE06 and then in the three other methods, in VASP (216 atoms): 5,898 s on 16 vCPUs (AMD EPYC)."]}